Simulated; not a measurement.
{"formula": "Sc5HfN4", "space_group": "C2/m", "property": "surface energy and work function", "of": {"face": "(1 0 0)", "termination": "Sc2N, with ScHfN2 at 2.24 Å beneath it as cut"}, "method": {"name": "r²SCAN on a slab", "program": "dft", "known_error": "In our r²SCAN tests, work functions were 0.2 eV too low on average and up to 0.7 (37 faces of 16 crystals), and five elements' mean surface energies within 21% of measurement; compounds' are untested."}, "notes": ["The surface stress is rough: in our test on one face of a metal, it went from 0.8 to 1.9 N/m with the mesh and the thickness.", "The cut breaks 38.7 Sc–Sc (3.09 to 3.37 Å) and 9.7 Sc–N (2.25 Å) bonds per nm², for the two new faces together.", "The slab is bare and stoichiometric. A learned potential (PET-OMat) chose its cut and starting positions, from which r²SCAN relaxed it. A reconstruction may have been missed, and no other thickness was tried.", "The values leave out spin–orbit coupling."], "values": {"surface_energy_J_per_m2": 1.21, "work_function_eV": 2.59, "tensile_surface_stress_averaged_over_directions_N_per_m": 1.8, "outer_atoms_move_out_from_slab_middle_A": {"Sc": -0.05, "N": -0.01}}, "structure": {"cell": {"a": 13.891, "b": 3.205, "c": 6.457, "beta": 103.43}, "sites": [["Sc", "2a", 0, 0, 0], ["Sc", "4i", 0.3327, 0, 0.6508], ["Sc", "4i", 0.3369, 0, 0.1838], ["Hf", "2c", 0, 0, 0.5], ["N", "4i", 0.1667, 0, 0.5859], ["N", "4i", 0.4998, 0, 0.2518]], "relaxed_in": "r²SCAN", "starting_structure": "a calculated one from the Alexandria database", "slab": {"atoms": 20, "thickness_A": 13.5, "surface_cell": {"a": 3.2, "b": 6.46, "gamma": 90.0}}}, "ground_state": {"method": "r²SCAN", "program": "dft", "energy_above_hull_meV_per_atom": 55, "magnetic_order": "none"}, "run_times": {"this_property": ["The learned potential PET-OMat, first guess at the structure, which DFT may not use (10 atoms): 10 s on 4 vCPUs (AMD EPYC).", "The learned potential PET-OMat, screening and relaxations of candidate slabs, 3 runs (at most 112 atoms): from 40 s (1 face) to 3.8 min (17 faces) on 16 vCPUs, summing to 5.4 min.", "r²SCAN relaxation in a fixed cell (20 atoms, 72 k-points, cell with vacuum, 5 steps): 4 s on one H100 GPU.", "r²SCAN relaxation in a fixed cell, 3 runs (cell with vacuum, 6 steps): from 47 s (20 atoms, 72 k-points) to 2.3 min (60 atoms, 36 k-points) on 16 vCPUs, summing to 3.9 min.", "r²SCAN single point, 4 runs: from 81 s (20 atoms, 153 k-points, cell with vacuum) to 8.2 min (20 atoms, 748 k-points) on 4 vCPUs, summing to 13 min.", "r²SCAN single point, 3 runs (cell with vacuum): from 47 s (40 atoms, 68 k-points) to 1.7 min (60 atoms, 68 k-points) on 16 vCPUs (AMD EPYC), summing to 3.4 min.", "r²SCAN single point (10 atoms, 1,530 k-points): 97 s on 4 vCPUs (Intel Xeon 6975P-C).", "Together these used 4.4 vCPU-hours and 4 s of an H100.", "These runs were for 4 cuts of its faces together."]}}